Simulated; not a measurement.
{"material": "GaN with Zn on 4.17% of the cation sites and Ta on 2.08% of the cation sites, stress-free", "series": ["GaN with 2 X on cation sites and 1 Ta on cation sites, in a cell of 48 formula units, stress-free: the element X changes", "GaN with 2 Zn on cation sites and 1 X on cation sites, in a cell of 48 formula units, stress-free: the element X changes", "GaN with 2n Zn on cation sites and n Ta on cation sites, in a cell of 48 formula units, stress-free: the number n changes"], "method": "Plane-wave PAW DFT in our DFT code, with static nuclei, in a neutral periodic cell of 48 formula units, Ga45Zn2TaN48. Structures were searched with the learned potential PET-MAD, which also proposed the steps, and relaxed on r²SCAN+rVV10's forces at the k-point (¼, ¼, ¼). Values in r²SCAN, PBEsol and LDA are each relaxed again in that functional, on its own lattice, and HSE06's are single points on the r²SCAN+rVV10 structures. Energies, gaps and charges are taken on four k-points that include Γ, after a search for lower electronic states, which also tries spin in the main method, and in the others if the gap is narrow. A gap is between the last filled and the first empty level there, a defect's included. The smooth cutoff is centred at 570 eV, or 510 eV in HSE06. The cell's size and c/a are free, and it keeps its hexagonal or cubic shape. The cations are in one fixed quasi-random arrangement. Coordinations are Hoppe's effective ones, with their weighted bond lengths. The layered structure is the wurtzite's own cell, relaxed with each column's mean buckling held at zero, so it needn't be a minimum. Rock salt and zinc blende have a quasi-random arrangement of their own. Two cells' levels are lined up by the mean electrostatic potential at their N atoms. There is no vibrational, surface or interface energy.", "known_errors": ["The checks against measurements give mean differences, for r²SCAN+rVV10 unless another method is named. Our marks were set beforehand. A value's is in brackets, and changes between compositions or stresses have to be within 50% of their size, with 80% going the right way.", "The lattice constant a, against AlScN and GaScN films: 0.8% off on 13 values (mark 1%); the changes are 31% off; 9 of 9 go the right way. This met our marks.", "The ratio c/a, against AlScN, AlBN, GaScN and ZnMgO films: 0.9% off on 20 values (mark 1.5%); the changes are 33% off; 12 of 12 go the right way. This met our marks.", "The HSE06 gap, against AlScN, AlBN, AlYN and ZnMgO films: 12% off on 13 values (mark 10%); the changes are 39% off; 7 of 8 go the right way. This missed our marks.", "The dopant's share past which rock salt is lower than wurtzite, against where it first appears in films: 33% off on 4 values (mark 25%). This missed our marks. It's 49% against 35 to 40% in AlScN, 37% against 58% in ZnMgO, and 19% against 30% in AlCrN.", "Other dopants weren't checked, nor the effects of vacancies or strain.", "VASP's r²SCAN+rVV10 differs by 1% on 7 energies (of 339 meV per formula unit on average).", "In undoped crystals, on 33 energies (of 350 meV per formula unit on average), the differences from the RPA are 3% for r²SCAN+rVV10, 5% for r²SCAN, 9% for PBEsol, 6% for LDA and 4% for HSE06.", "A doped cell's stress-free phases are searched twice, the second time harder. So a lower form may remain.", "Another quasi-random arrangement of the dopants changed 36 energies between phases by 5% on average, and 27 meV per formula unit at most."], "energy_over_the_wurtzite_phase_meV_per_formula_unit": {"layered hexagonal (held flat)": {"r²SCAN+rVV10": 443.6, "r²SCAN": 449.3, "PBEsol": 422.2, "LDA": 439.1, "HSE06": 443.7, "methods_agree_on_the_sign": "yes"}, "rock salt": {"r²SCAN+rVV10": 830.4, "r²SCAN": 886.1, "PBEsol": 801.2, "LDA": 819.5, "HSE06": 891.9, "methods_agree_on_the_sign": "yes"}, "zinc blende": {"r²SCAN+rVV10": 23.0, "r²SCAN": 23.2, "PBEsol": 20.2, "LDA": 19.8, "HSE06": 28.6, "methods_agree_on_the_sign": "yes"}}, "lowest_of_these": {"r²SCAN+rVV10": "wurtzite", "r²SCAN": "wurtzite", "PBEsol": "wurtzite", "LDA": "wurtzite", "HSE06": "wurtzite"}, "changes": {"from": "GaN, stress-free", "the layered hexagonal (held flat) phase's energy over the wurtzite phase's, in meV per formula unit": {"r²SCAN+rVV10": -46.6, "r²SCAN": -46.1, "PBEsol": -45.9, "LDA": -47.9, "HSE06": -46.0, "methods_agree_on_the_sign": "yes"}, "the rock salt phase's energy over the wurtzite phase's, in meV per formula unit": {"r²SCAN+rVV10": -60.9, "r²SCAN": -61.0, "PBEsol": -59.3, "LDA": -61.1, "HSE06": -63.2, "methods_agree_on_the_sign": "yes"}, "the zinc blende phase's energy over the wurtzite phase's, in meV per formula unit": {"r²SCAN+rVV10": 9.3, "r²SCAN": 9.2, "PBEsol": 8.6, "LDA": 9.0, "HSE06": 9.7, "methods_agree_on_the_sign": "yes"}, "the wurtzite phase's gap, in eV": {"r²SCAN+rVV10": -0.25, "r²SCAN": -0.24, "PBEsol": -0.23, "LDA": -0.25, "HSE06": -0.22, "methods_agree_on_the_sign": "yes"}, "the wurtzite phase's last filled and first empty levels, in eV": {"HSE06": [0.21, -0.02]}}, "phases": {"wurtzite": {"search": "PET-MAD relaxed 51 starts, of which 51 kept this phase, and r²SCAN+rVV10 refined 2.", "r²SCAN+rVV10": {"a_A": 3.187, "c_A": 5.183, "c_over_a": 1.626, "mean_u": 0.377, "least_and_most_buckling_of_a_column_A": [0.61, 0.66], "volume_per_cation_site_A3": 22.79, "by_element": {"Ga": {"coordination": 4.0, "bond_A": 1.944, "bader_charge_e": 1.67}, "Zn": {"coordination": 4.0, "bond_A": 2.019, "bader_charge_e": 1.12}, "Ta": {"coordination": 4.0, "bond_A": 1.946, "bader_charge_e": 2.52}, "N": {"coordination": 4.0, "bond_A": 1.947, "bader_charge_e": -1.66}}}, "r²SCAN": {"a_A": 3.194, "c_A": 5.194}, "PBEsol": {"a_A": 3.192, "c_A": 5.194}, "LDA": {"a_A": 3.162, "c_A": 5.148}, "gap_eV": {"r²SCAN+rVV10": 2.12, "r²SCAN": 2.12, "PBEsol": 1.66, "LDA": 1.88, "HSE06": 3.04}}, "layered hexagonal (held flat)": {"r²SCAN+rVV10": {"a_A": 3.308, "c_A": 4.717, "c_over_a": 1.426, "mean_u": 0.5, "least_and_most_buckling_of_a_column_A": [0.0, 0.0], "volume_per_cation_site_A3": 22.35, "by_element": {"Ga": {"coordination": 3.5, "bond_A": 1.937, "bader_charge_e": 1.7}, "Zn": {"coordination": 3.2, "bond_A": 1.98, "bader_charge_e": 1.14}, "Ta": {"coordination": 4.1, "bond_A": 1.975, "bader_charge_e": 2.56}, "N": {"coordination": 3.5, "bond_A": 1.939, "bader_charge_e": -1.7}}}, "r²SCAN": {"a_A": 3.309, "c_A": 4.759}, "PBEsol": {"a_A": 3.313, "c_A": 4.736}, "LDA": {"a_A": 3.285, "c_A": 4.686}, "gap_eV": {"r²SCAN+rVV10": 1.83, "r²SCAN": 1.8, "PBEsol": 1.35, "LDA": 1.61, "HSE06": 2.66}, "last_filled_and_first_empty_levels'_shifts_from_the_wurtzite_phase_eV": {"HSE06": [0.36, -0.01]}}, "rock salt": {"search": "PET-MAD relaxed 51 starts, of which 51 kept this phase, and r²SCAN+rVV10 refined 2.", "r²SCAN+rVV10": {"a_A": 4.222, "volume_per_cation_site_A3": 18.82, "by_element": {"Ga": {"coordination": 5.9, "bond_A": 2.106, "bader_charge_e": 1.76}, "Ta": {"coordination": 6.0, "bond_A": 2.091, "bader_charge_e": 2.69}, "Zn": {"coordination": 6.0, "bond_A": 2.191, "bader_charge_e": 1.22}, "N": {"coordination": 5.9, "bond_A": 2.108, "bader_charge_e": -1.76}}}, "r²SCAN": {"a_A": 4.231}, "PBEsol": {"a_A": 4.232}, "LDA": {"a_A": 4.194}, "gap_eV": {"r²SCAN+rVV10": 0.92, "r²SCAN": 0.91, "PBEsol": 0.35, "LDA": 0.37, "HSE06": 1.75}, "last_filled_and_first_empty_levels'_shifts_from_the_wurtzite_phase_eV": {"HSE06": [0.15, -1.14]}}, "zinc blende": {"search": "PET-MAD relaxed 51 starts, of which 51 kept this phase, and r²SCAN+rVV10 refined 2.", "r²SCAN+rVV10": {"a_A": 4.502, "volume_per_cation_site_A3": 22.81, "by_element": {"Ga": {"coordination": 4.0, "bond_A": 1.944, "bader_charge_e": 1.65}, "Ta": {"coordination": 4.0, "bond_A": 1.943, "bader_charge_e": 2.5}, "Zn": {"coordination": 4.0, "bond_A": 2.014, "bader_charge_e": 1.11}, "N": {"coordination": 4.0, "bond_A": 1.947, "bader_charge_e": -1.65}}}, "r²SCAN": {"a_A": 4.512}, "PBEsol": {"a_A": 4.51}, "LDA": {"a_A": 4.468}, "gap_eV": {"r²SCAN+rVV10": 1.51, "r²SCAN": 1.51, "PBEsol": 1.09, "LDA": 1.3, "HSE06": 2.43}, "last_filled_and_first_empty_levels'_shifts_from_the_wurtzite_phase_eV": {"HSE06": [0.39, -0.21]}}}, "r²SCAN+rVV10_structure_of_the_wurtzite_phase": {"cell_A": [[9.56, 0.0, 0.0], [0.0, 11.039, 0.0], [0.0, 0.0, 10.366]], "fractional_positions": {"Ga": "0.0008 0.0010 0.9994; 0.1672 0.2502 0.9989; 0.0013 0.1670 0.2505; 0.1665 0.4152 0.2509; 0.0030 0.0003 0.5005; 0.1686 0.2498 0.5001; 0.0009 0.1674 0.7492; 0.1686 0.4167 0.7492; 0.0006 0.4992 0.9990; 0.1667 0.7505 0.9988; 0.0058 0.6646 0.2524; 0.1666 0.9173 0.2522; 0.0003 0.4987 0.5021; 0.1664 0.7520 0.5012; 0.0011 0.6656 0.7489; 0.1676 0.9177 0.7501; 0.3326 0.0009 0.9985; 0.4997 0.2502 0.9991; 0.3322 0.1668 0.2515; 0.4946 0.4118 0.2518; 0.4981 0.2481 0.5016; 0.3347 0.1657 0.7489; 0.3340 0.4990 0.9993; 0.4976 0.7509 0.9930; 0.3275 0.6647 0.2522; 0.4983 0.9231 0.2532; 0.3326 0.4994 0.5023; 0.4943 0.7544 0.5029; 0.3319 0.6651 0.7485; 0.4986 0.9186 0.7493; 0.6667 0.0008 0.9993; 0.8332 0.2490 0.9987; 0.6664 0.1671 0.2510; 0.8385 0.4122 0.2520; 0.6654 0.0002 0.5011; 0.8336 0.2480 0.5010; 0.6648 0.1671 0.7488; 0.8331 0.4165 0.7490; 0.6654 0.4968 0.9928; 0.8357 0.7514 0.9931; 0.8350 0.9236 0.2528; 0.6668 0.4941 0.5046; 0.8384 0.7533 0.5031; 0.6669 0.6658 0.7484; 0.8340 0.9186 0.7493", "Zn": "0.3322 0.0015 0.5020; 0.4986 0.4154 0.7500", "Ta": "0.6667 0.6670 0.2476", "N": "0.0004 0.0007 0.1875; 0.1661 0.2503 0.1871; 0.0003 0.1669 0.4382; 0.1654 0.4176 0.4379; 0.0003 0.0007 0.6888; 0.1669 0.2502 0.6885; 0.0001 0.1669 0.9380; 0.1666 0.4171 0.9385; 0.9997 0.5002 0.1881; 0.1664 0.7500 0.1874; 0.9990 0.6652 0.4390; 0.1609 0.9133 0.4362; 0.0001 0.4994 0.6894; 0.1656 0.7509 0.6891; 0.0002 0.6662 0.9385; 0.1656 0.9162 0.9398; 0.3325 0.9998 0.1873; 0.5005 0.2485 0.1883; 0.3327 0.1726 0.4353; 0.5005 0.4176 0.4382; 0.3326 0.9990 0.6959; 0.5001 0.2442 0.6864; 0.3332 0.1672 0.9392; 0.4994 0.4164 0.9460; 0.3327 0.5002 0.1894; 0.4987 0.7496 0.1876; 0.3331 0.6670 0.4384; 0.5061 0.9139 0.4363; 0.3278 0.5030 0.6865; 0.5004 0.7499 0.6894; 0.3325 0.6664 0.9384; 0.5006 0.9167 0.9396; 0.6671 0.9999 0.1878; 0.8335 0.2492 0.1876; 0.6672 0.1664 0.4380; 0.8336 0.4154 0.4383; 0.6675 0.9990 0.6891; 0.8334 0.2497 0.6888; 0.6667 0.1664 0.9382; 0.8338 0.4162 0.9389; 0.6677 0.4996 0.1899; 0.8347 0.7510 0.1883; 0.6677 0.6662 0.4346; 0.8336 0.9173 0.4390; 0.6728 0.5033 0.6874; 0.8340 0.7511 0.6894; 0.6670 0.6667 0.9409; 0.8337 0.9173 0.9386"}}, "run_times": ["one phase's search with PET-MAD, and its r²SCAN+rVV10 relaxations in our DFT code, 6 runs (96 atoms): 103 to 272 s each on 8 vCPUs (AMD EPYC, Intel Xeon).", "one route's r²SCAN+rVV10 relaxations and elastic bands in our DFT code, with starts and steps from PET-MAD (96 atoms): 1,914 s on 8 vCPUs (Intel Xeon).", "r²SCAN+rVV10 single points in our DFT code, with a search for lower electronic states and Bader charges (96 atoms): 1,025 s on 8 vCPUs (AMD EPYC).", "the phases, bands and saddle relaxed again in r²SCAN, in our DFT code, with steps from PET-MAD (96 atoms): 994 s on 8 vCPUs (Intel Xeon).", "r²SCAN single points in our DFT code, with a search for lower electronic states (96 atoms): 908 s on 8 vCPUs (Intel Xeon).", "the phases, bands and saddle relaxed again in PBEsol, in our DFT code, with steps from PET-MAD (96 atoms): 876 s on 8 vCPUs (Intel Xeon).", "PBEsol single points in our DFT code, with a search for lower electronic states (96 atoms): 203 s on 8 vCPUs (Intel Xeon).", "the phases, bands and saddle relaxed again in LDA, in our DFT code, with steps from PET-MAD (96 atoms): 699 s on 8 vCPUs (Intel Xeon).", "LDA single points in our DFT code, with a search for lower electronic states (96 atoms): 309 s on 8 vCPUs (Intel Xeon).", "HSE06 single points in our DFT code, with a search for lower electronic states (96 atoms): 62 s on one H100."]}